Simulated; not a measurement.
{"formula": "MgGaF5", "space_group": "C222_1", "property": "point defect", "of": {"defect": "interstitial F"}, "method": {"name": "HSE06 supercell at one k-point, with the atoms held where r²SCAN left them after a search in PBEsol, and corrected for its size", "program": "VASP 6.6.1, with our DFT code for the band gap and the permittivities, and pydefect 0.10.1 for the correction"}, "notes": ["Charges from +1 to −1 were calculated, in a supercell of 84 atoms whose images lie 10.0 Å apart. There, at one mean-value k-point, away from Γ, VASP relaxed eleven defect structures with PBEsol, and then, with r²SCAN, the best at each charge that the defect held. A relaxation stops, often at its first step in the second functional, once it is predicted to gain under 4 meV more in the first or 8 meV in the second, and that gain is counted. One that runs out of steps may have up to 50 meV left. The size correction (after Kumagai and Oba) uses a static permittivity of 5.5 to 6.5 by axis.", "Each charge's spin was chosen at a k-point that splits degenerate levels, and in PBEsol unless another came close there, so a higher one may be the true one. Only its likeliest places were calculated, so a lower one may have been missed. Only the nearest neighbours are listed, so longer bonds may be left out.", "The remaining notes are on the crystal's structure and ground state.", "The gap of a halide in r²SCAN is typically 25 to 35% too narrow, by our tests."], "caution": "Some of these results are doubtful; see the notes after them.", "structure": {"cell": {"a": 4.744, "b": 14.141, "c": 4.575}, "sites": [["Mg", "4b", 0, 0.1887, 0.25], ["Ga", "4b", 0, 0.4083, 0.25], ["F", "4a", 0.6626, 0, 0], ["F", "8c", 0.1716, 0.3026, 0.0338], ["F", "8c", 0.1953, 0.1018, 0.9973]], "relaxed_in": "r²SCAN", "starting_structure": "a calculated one, made by putting other elements into a structure from the Materials Project or the Crystallography Open Database and relaxing it with the learned potential PET-OMat"}, "values": {"host_band_gap_eV": 8.34, "stable_charges": [1, 0, -1], "transition_levels": [{"charges": "+1/0", "above_valence_band_eV": 1.55, "below_conduction_band_eV": 6.79}, {"charges": "0/-1", "above_valence_band_eV": 3.19, "below_conduction_band_eV": 5.14}]}, "ground_state": {"method": "r²SCAN", "program": "our DFT code", "energy_above_hull_meV_per_atom": 17, "magnetic_order": "none"}, "notes_on_the_results": {"notes": ["VASP then ran HSE06 on three of the defect's structures and on the perfect cell, with the atoms held. Those are the states that were stable in r²SCAN or might become so, and the hybrid hasn't tested any other charge. The valence-band top is the perfect cell's highest level, moved by r²SCAN's step from its k-point to the true top, and the gap of 8.3 eV is HSE06's by our DFT code.", "As the Fermi level rises through the gap, the defect's charge goes from +1 to 0, then −1. (+1/0) lies 1.55 eV above the valence-band top and 6.79 eV below the conduction-band bottom. (0/−1) lies 3.19 eV above the valence-band top and 5.14 eV below the conduction-band bottom.", "Counting from the valence-band top, the study from r²SCAN's energies, in the same gap, has (+1/0) at 1.75 eV; (0/−1) at 3.19 eV.", "At a charge of −1, it has 2 Ga at 1.97 to 2.14 Å, 3 F at 2.18 to 2.33 Å and 1 Mg at 2.27 Å, and one F atom has moved 1.1 Å away from it. At a charge of 0, with one unpaired electron and 68% of the atoms' spin on one F, it has 2 F at 1.91 to 2.05 Å and 1 Mg at 2.09 Å, and one F atom has moved 0.8 Å away from it. At a charge of +1, it has 2 F at 1.64 to 1.73 Å.", "At a charge of +1, HSE06 leaves a force of 1.2 eV/Å, net of any in the perfect cell, on an atom, so that state might gain up to some tenths of an eV by relaxing.", "In the study in r²SCAN, the last hole at a charge of +1 is bound hardly more deeply, if at all, than one that traps itself in the perfect crystal, which gains 1.87 eV with its self-interaction avoided. So it may belong or pass to the host, and that charge may not be stable. HSE06 often makes so wide a gap too narrow, by a few tenths of an eV or, in the widest, by over 2 eV, so levels may lie further from one edge or both than is given, and one just inside the true gap may be missed."], "on_the_method": {"known_error": "This sort of defect wasn't checked systematically, but donors' levels deeper than 0.1 eV were 0.3 eV from measured ones on average, and anion vacancies' 0.5 eV."}}, "run_times": {"this_property": ["Our DFT code, r²SCAN single point (14 atoms, 75 k-points): 11 s on 4 vCPUs (Intel Xeon).", "Our DFT code, HSE06 single point (14 atoms, 36 k-points): 16 s on 16 vCPUs (AMD EPYC).", "Our DFT code, r²SCAN single point with band energies (14 atoms, 144 k-points, bands at 4 k-points): 12 s on 4 vCPUs (AMD EPYC).", "Our DFT code, r²SCAN DFPT Γ-point phonons, permittivity and Born charges with their ground state (14 atoms, 75 k-points, further k-points of its own for the field's response): 27 s on 16 vCPUs (AMD EPYC).", "pydefect, finite-size charge corrections, 14 runs: 2 to 4 s each on 4 vCPUs (AMD EPYC), summing to 38 s.", "Its runs, timed or not, include those on the perfect crystal, and the semilocal search for the defect's structures."]}}